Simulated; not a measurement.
{"material": "amorphous SiO₂/largely crystalline HfO₂ with an oxide layer of 75% P and 25% La", "family": "dipole layers between amorphous silica and largely crystalline hafnia", "design": {"dopant": "La", "codopant": "P", "share": 75}, "added_cations_1e14_per_cm2": {"La": 1.81, "P": 5.44}, "method": "Learned potentials made this structure. NEP89 quenched the two films, and PET-MAD relaxed them, and then, with every mass set to 25 u, melted the middle of the stack at 5000 K, held it at 3200 K for 4.5 ps, cooled it to 1400 K in 9 ps and then to 100 K, and relaxed it. r²SCAN at 500 eV (PAW, Γ point, dipole correction) then relaxed it for up to 12 steps, towards 0.12 eV/Å. Atoms tagged 0 stayed where the potentials put them, and those tagged 2 moved as one body. The undoped stacks' and crystalline oxides' values were calculated beforehand in the DFT code, with the same PAW files. A threshold shift is the vacuum step of a blank, which is the same stack with a layer of HfO₂, less this stack's. In trials with P alone, no chain of bonds joined the silica to the hafnia in 3 of 16 cells. The shift of such a cell is that of two separate faces with the oxide between them, and not of a bonded gate stack.", "check_against_measurements": "This method missed its check: for six elements, differences between mean shifts were 0.32 V off, where 0.25 was allowed and predicting no change gives 0.44. That supports a large change's direction, and not its size. The other quantities are unchecked. No measured shift was compared for P.", "limits": "There is no silicon channel, gate metal or fixed charge, and the layer was put at the interface by hand. The potentials have no explicit long-range electrostatics. PET-MAD's energies favour large dipoles more than r²SCAN's do, so it probably exaggerates differences between layers. The slab's free faces can set its gap. The melt's height is fixed by an assumed volume for each oxide, which the added thickness mostly repeats.", "note": "This is one small glass. Its step scatters from glass to glass by 0.6 to 1.2 V, depending on the layer, so only the mean of many is a prediction. A state's shares are as the DFT code divides it among the atoms, and another division would give other shares.", "zero_of_the_shifts": "The blank only adds HfO₂ to HfO₂, which should shift nothing, yet its vacuum step lies 0.26 ± 0.05 V from that of the stack with no layer, for an unknown cause. So the zero of these shifts is unsure by about that much, and those from the blank were mostly more negative than the measured ones.", "threshold_shift_of_all_cells_V": {"mean": -0.51, "standard_error": 0.103, "cells": 127, "mean_from_the_stack_with_no_layer": -0.246}, "r2SCAN": {"vacuum_step_hafnia_less_silica_eV": -3.262, "slab_gap_eV": 2.463, "highest_filled_state_shares": {"O": 0.94, "Si": 0.04, "Hf": 0.0, "P": 0.0, "La": 0.01}, "lowest_empty_state_shares": {"O": 0.4, "Si": 0.0, "Hf": 0.51, "P": 0.0, "La": 0.08}, "threshold_shift_V": 1.91, "largest_force_left_eV_per_angstrom": 0.117, "dopants": {"La": {"effective_coordination_number": 4.39, "oxygen_bond_angstrom": 2.326, "share_of_its_oxygens_on_Si": 0.2, "share_of_its_oxygens_on_Hf": 0.5}, "P": {"effective_coordination_number": 3.82, "oxygen_bond_angstrom": 1.534, "share_of_its_oxygens_on_Si": 0.0, "share_of_its_oxygens_on_Hf": 0.67}}, "Si_O_Si_bridges": 47, "oxygens_on_one_Si": 2, "O_O_bonds": 0}, "structure_from_the_learned_potentials": {"cell_angstrom": [10.5, 10.5, 30.0], "elements": "O O O O Si O O Si O Si O Si O O O O O Si Si O O Si Si Si O Si O O O Si O O O Si Si O O O Si O Si O O Si O Si O O Si O O O O O Si O O O O O O Si O Si Si O O O Si O O Si O O Hf O O O O O Hf O Hf Hf O O O Hf Hf O Hf Hf O O Hf Hf O O O O O O O O O Hf O O Hf Hf O O O O O O O Hf O O O Hf Hf Hf O Hf Hf O O O Hf O O O Hf O O O Hf O Hf O Hf O O O O O O O O O P O La O O P O O O P P La O O P O O P", "tags": "11101010110011101010101001111111010100000111000000000001100111001111000111221212221211212222211111112212122121221211212111211122221221122111212211111111111111111111111111", "positions_angstrom": [[2.595, 6.129, 11.467], [7.697, 8.202, 9.668], [9.743, 2.343, 11.988], [5.884, 2.443, 5.474], [0.628, 1.732, 11.44], [0.564, 1.267, 5.389], [7.023, 2.052, 11.897], [8.22, 1.629, 8.274], [8.863, 5.96, 9.228], [3.673, 5.503, 10.418], [4.979, 0.571, 7.239], [3.121, 4.092, 7.656], [6.395, 8.091, 12.002], [0.414, 9.371, 9.703], [2.067, 7.558, 19.542], [8.508, 2.124, 5.234], [8.937, 9.311, 11.613], [9.2, 8.319, 5.851], [1.454, 8.367, 8.96], [8.0, 7.351, 5.245], [5.695, 0.721, 9.974], [5.835, 0.018, 8.492], [7.799, 8.136, 11.308], [1.862, 1.843, 8.751], [3.276, 1.653, 5.605], [4.347, 7.891, 8.988], [8.47, 1.988, 9.779], [3.125, 5.003, 8.985], [0.076, 5.335, 11.259], [1.095, 6.582, 11.106], [8.166, 4.233, 11.106], [1.068, 6.903, 9.517], [7.012, 6.582, 7.522], [9.022, 5.543, 10.792], [3.934, 6.487, 6.144], [2.989, 8.676, 9.431], [9.583, 1.3, 7.471], [5.411, 6.386, 5.449], [4.66, 1.943, 6.424], [0.157, 7.94, 5.202], [6.974, 6.236, 5.921], [0.702, 0.177, 11.937], [3.171, 2.035, 9.695], [8.34, 2.645, 11.238], [1.915, 0.639, 7.659], [9.534, 1.0, 5.867], [1.792, 3.168, 7.788], [2.84, 7.321, 5.284], [8.152, 7.243, 8.482], [7.395, 0.229, 8.086], [2.162, 9.77, 5.398], [4.149, 7.168, 7.585], [7.429, 4.682, 5.602], [3.195, 5.057, 6.369], [1.643, 8.293, 5.781], [4.381, 1.79, 12.001], [4.697, 6.729, 10.09], [9.048, 9.944, 5.6], [7.467, 2.858, 7.516], [8.535, 6.75, 11.719], [4.122, 4.135, 11.14], [5.771, 1.066, 11.594], [4.41, 3.12, 7.513], [1.981, 0.748, 6.014], [3.372, 2.685, 11.186], [0.647, 1.741, 9.803], [5.473, 8.98, 8.713], [1.908, 2.626, 11.913], [7.337, 3.072, 5.908], [9.196, 7.953, 7.454], [1.437, 8.235, 7.378], [0.035, 9.336, 11.31], [4.644, 0.787, 17.968], [9.574, 1.16, 20.226], [2.238, 0.484, 24.37], [0.486, 6.882, 24.794], [5.841, 2.72, 19.368], [2.242, 9.73, 22.786], [7.627, 3.211, 21.065], [5.739, 9.738, 22.783], [9.237, 0.485, 24.368], [5.738, 7.211, 22.983], [9.075, 9.778, 20.684], [5.738, 0.488, 24.367], [8.855, 6.215, 18.432], [0.223, 6.158, 20.966], [5.738, 1.961, 22.977], [2.406, 9.633, 20.524], [7.489, 8.324, 23.266], [7.489, 4.442, 24.74], [5.738, 5.737, 24.371], [0.49, 3.07, 23.268], [3.99, 4.441, 24.743], [1.98, 1.162, 19.763], [5.445, 4.072, 17.391], [7.791, 2.038, 19.238], [5.328, 2.358, 16.211], [3.725, 3.73, 18.329], [3.914, 8.459, 21.211], [4.143, 0.443, 20.686], [0.488, 4.44, 24.74], [9.239, 7.206, 22.974], [7.495, 5.801, 20.846], [7.491, 6.884, 24.793], [7.458, 8.462, 21.158], [7.489, 3.074, 23.266], [2.238, 7.203, 22.98], [10.464, 4.348, 16.248], [3.987, 8.322, 23.27], [9.34, 4.899, 20.743], [7.489, 9.692, 24.741], [0.487, 9.69, 24.737], [5.867, 5.467, 18.967], [2.238, 1.953, 22.979], [7.199, 0.369, 20.2], [0.483, 9.174, 21.004], [3.986, 6.883, 24.798], [5.958, 4.326, 20.665], [9.24, 1.956, 22.979], [7.376, 3.321, 17.621], [4.045, 3.474, 21.06], [0.417, 2.266, 19.295], [3.988, 3.074, 23.268], [8.771, 4.651, 17.228], [8.766, 8.717, 18.995], [3.865, 2.043, 19.431], [2.238, 5.734, 24.372], [5.738, 4.489, 22.785], [3.988, 1.633, 24.794], [3.99, 9.691, 24.743], [9.318, 8.128, 17.212], [7.487, 1.635, 24.792], [9.236, 9.734, 22.783], [7.13, 7.663, 17.097], [5.651, 9.638, 20.676], [9.239, 4.483, 22.782], [0.488, 1.631, 24.798], [0.54, 3.425, 20.951], [7.154, 7.188, 19.344], [5.652, 8.392, 19.197], [9.238, 5.736, 24.366], [3.13, 7.041, 14.805], [0.489, 8.319, 23.265], [2.241, 4.482, 22.787], [0.814, 7.95, 17.307], [6.551, 7.222, 14.654], [5.237, 10.328, 15.665], [1.42, 2.8, 17.459], [7.023, 0.731, 17.262], [7.045, 5.272, 16.227], [0.735, 7.967, 11.897], [5.82, 10.414, 12.659], [1.25, 4.278, 17.094], [8.962, 9.868, 16.302], [5.034, 8.704, 13.638], [9.286, 1.336, 17.783], [2.557, 9.486, 18.302], [7.295, 6.762, 15.835], [8.87, 6.732, 15.722], [9.337, 3.667, 19.033], [8.515, 1.718, 15.352], [3.289, 6.206, 16.006], [8.511, 0.842, 16.514], [2.246, 5.394, 20.548], [2.259, 4.978, 16.085], [4.613, 5.522, 16.197], [5.458, 0.897, 16.666], [1.182, 5.093, 18.367], [3.128, 7.089, 17.346], [2.121, 8.055, 18.104]]}, "structure_after_r2SCAN": {"cell_angstrom": [10.5, 10.5, 30.0], "elements": "O O O O Si O O Si O Si O Si O O O O O Si Si O O Si Si Si O Si O O O Si O O O Si Si O O O Si O Si O O Si O Si O O Si O O O O O Si O O O O O O Si O Si Si O O O Si O O Si O O Hf O O O O O Hf O Hf Hf O O O Hf Hf O Hf Hf O O Hf Hf O O O O O O O O O Hf O O Hf Hf O O O O O O O Hf O O O Hf Hf Hf O Hf Hf O O O Hf O O O Hf O O O Hf O Hf O Hf O O O O O O O O O P O La O O P O O O P P La O O P O O P", "tags": "11101010110011101010101001111111010100000111000000000001100111001111000111221212221211212222211111112212122121221211212111211122221221122111212211111111111111111111111111", "positions_angstrom": [[2.626, 6.094, 11.455], [7.735, 8.209, 9.678], [9.757, 2.292, 11.996], [5.884, 2.443, 5.474], [0.656, 1.709, 11.445], [0.564, 1.267, 5.389], [7.044, 2.002, 11.927], [8.22, 1.629, 8.274], [8.858, 5.945, 9.218], [3.711, 5.477, 10.409], [4.979, 0.571, 7.239], [3.121, 4.092, 7.656], [6.532, 8.006, 12.024], [0.454, 9.357, 9.708], [2.744, 7.193, 19.569], [8.508, 2.124, 5.234], [9.012, 9.299, 11.632], [9.2, 8.319, 5.851], [1.484, 8.351, 8.955], [8.0, 7.351, 5.245], [5.7, 0.708, 9.986], [5.835, 0.018, 8.492], [7.922, 8.108, 11.295], [1.862, 1.843, 8.751], [3.276, 1.653, 5.605], [4.372, 7.875, 8.989], [8.472, 1.982, 9.782], [3.13, 4.99, 8.992], [0.129, 5.273, 11.205], [1.129, 6.542, 11.077], [8.197, 4.208, 11.134], [1.085, 6.884, 9.499], [7.012, 6.582, 7.522], [9.07, 5.497, 10.763], [3.934, 6.487, 6.144], [3.012, 8.647, 9.455], [9.583, 1.3, 7.471], [5.411, 6.386, 5.449], [4.66, 1.943, 6.424], [0.157, 7.94, 5.202], [6.974, 6.236, 5.921], [0.774, 0.154, 11.949], [3.178, 2.016, 9.696], [8.352, 2.612, 11.248], [1.915, 0.639, 7.659], [9.534, 1.0, 5.867], [1.792, 3.168, 7.788], [2.84, 7.321, 5.284], [8.152, 7.243, 8.482], [7.395, 0.229, 8.086], [2.162, 9.77, 5.398], [4.149, 7.168, 7.585], [7.429, 4.682, 5.602], [3.195, 5.057, 6.369], [1.643, 8.293, 5.781], [4.402, 1.769, 12.018], [4.74, 6.7, 10.077], [9.048, 9.944, 5.6], [7.467, 2.858, 7.516], [8.661, 6.73, 11.697], [4.161, 4.107, 11.133], [5.778, 1.025, 11.604], [4.41, 3.12, 7.513], [1.981, 0.748, 6.014], [3.4, 2.661, 11.182], [0.656, 1.73, 9.813], [5.49, 8.975, 8.72], [1.935, 2.608, 11.916], [7.337, 3.072, 5.908], [9.196, 7.953, 7.454], [1.437, 8.235, 7.378], [0.109, 9.315, 11.311], [5.432, 0.352, 18.119], [10.324, 0.774, 20.133], [2.977, 0.118, 24.366], [1.224, 6.516, 24.79], [6.569, 2.374, 19.375], [2.98, 9.364, 22.782], [8.373, 2.84, 21.067], [6.478, 9.372, 22.778], [9.976, 0.119, 24.364], [6.477, 6.845, 22.979], [9.806, 9.418, 20.661], [6.477, 0.122, 24.363], [9.572, 5.846, 18.408], [0.96, 5.756, 20.964], [6.477, 1.595, 22.973], [3.132, 9.278, 20.522], [8.228, 7.958, 23.262], [8.228, 4.076, 24.735], [6.477, 5.371, 24.367], [1.229, 2.704, 23.264], [4.728, 4.075, 24.739], [2.7, 0.799, 19.726], [6.117, 3.733, 17.412], [8.52, 1.667, 19.188], [5.973, 1.963, 16.344], [4.398, 3.378, 18.41], [4.642, 8.095, 21.209], [4.851, 0.093, 20.762], [1.227, 4.074, 24.735], [9.978, 6.84, 22.969], [8.24, 5.429, 20.844], [8.23, 6.518, 24.789], [8.186, 8.103, 21.155], [8.228, 2.708, 23.261], [2.977, 6.837, 22.976], [11.119, 3.927, 16.218], [4.726, 7.956, 23.266], [10.074, 4.504, 20.72], [8.228, 9.326, 24.737], [1.226, 9.324, 24.733], [6.559, 5.109, 18.996], [2.977, 1.587, 22.974], [7.941, 0.021, 20.22], [1.216, 8.833, 21.018], [4.725, 6.517, 24.794], [6.711, 3.956, 20.669], [9.978, 1.59, 22.975], [8.056, 2.989, 17.599], [4.792, 3.098, 21.091], [1.148, 1.926, 19.231], [4.727, 2.708, 23.264], [9.434, 4.313, 17.174], [9.51, 8.343, 18.988], [4.598, 1.673, 19.483], [2.977, 5.368, 24.368], [6.477, 4.123, 22.78], [4.726, 1.267, 24.79], [4.728, 9.325, 24.739], [10.028, 7.744, 17.18], [8.226, 1.269, 24.788], [9.975, 9.368, 22.779], [7.842, 7.336, 17.137], [6.382, 9.296, 20.665], [9.978, 4.117, 22.778], [1.227, 1.265, 24.793], [1.257, 3.042, 20.934], [7.884, 6.833, 19.344], [6.378, 8.028, 19.215], [9.977, 5.37, 24.362], [3.722, 6.717, 14.894], [1.228, 7.953, 23.261], [2.979, 4.116, 22.783], [1.522, 7.578, 17.326], [7.118, 6.983, 14.725], [5.95, 9.954, 15.783], [2.139, 2.363, 17.352], [7.76, 0.378, 17.315], [7.679, 4.974, 16.251], [0.783, 7.928, 11.889], [5.794, 10.35, 12.662], [1.91, 3.837, 17.044], [9.684, 9.501, 16.319], [5.426, 8.558, 13.765], [10.015, 1.033, 17.702], [3.308, 9.087, 18.294], [7.919, 6.466, 15.836], [9.5, 6.402, 15.68], [10.025, 3.293, 19.001], [9.127, 1.296, 15.288], [3.928, 5.819, 16.034], [9.222, 0.471, 16.478], [2.978, 4.994, 20.5], [2.896, 4.605, 16.081], [5.246, 5.116, 16.18], [6.183, 0.512, 16.786], [1.826, 4.58, 18.368], [3.802, 6.632, 17.423], [2.825, 7.666, 18.126]]}, "run_times": ["melt and quench of 2 cells with the learned potential PET-MAD, 64 runs (170 atoms): 2,454 to 5,757 s each on 4 vCPUs (AMD EPYC, Intel Xeon).", "r²SCAN relaxation, 128 runs (170 atoms): 108 to 1,222 s each on 16 vCPUs (AMD EPYC, Intel Xeon).", "HSE06 single point, 4 runs (170 atoms): 408 to 921 s each on 16 vCPUs (AMD EPYC, Intel Xeon)."]}